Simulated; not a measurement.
{"formula": "PrZnSbO", "space_group": "P4/nmm", "property": "lattice thermal conductivity", "of": {"temperature_K": 600}, "method": {"name": "the phonons' Boltzmann equation with three-phonon, four-phonon and isotope scattering, and wave-like tunnelling between branches, on forces from r²SCAN", "program": "Our DFT code, phono3py 4.13 and FourPhonon 1.3, with our own scripts for the force constants", "known_error": "In our test of r²SCAN near 300 K on 7 crystals with such strongly damped phonons, it was typically a factor of 1.4 from the measured value, and mostly too low."}, "notes": ["The crystal is taken as perfectly ordered, and any mixing of its elements on one kind of site, as in a solid solution, would usually lower the conductivity, and greatly if their masses differ widely.", "The conductivity is a mean over directions, for the perfect lattice as it is at 0 K, whether or not that survives to this temperature.", "The force constants were fitted to the forces in 90 randomly displaced supercells, with Born charges found by perturbation theory in our DFT code with r²SCAN.", "The strongest bonds set the cubic forces' share, which says little of a loosely held atom.", "The carriers' medians are weighted by the heat that each mode carries, and that of the free path needn't be the product of the other two. These medians follow whichever modes still carry the heat, so more scattering can raise them.", "The carriers' speed along a direction is only its part that way, and the figures that name no direction are of the mean.", "Branches are counted from the lowest at each wavevector.", "The phonons' mesh has 1,183 wavevectors, and a listed mode's share of the heat is that of all its equivalent wavevectors together. The modes nearest Γ also stand for the longer waves that the mesh misses, so their shares, and those of the lowest frequencies, depend on the mesh. The four-phonon rates are sampled at random, so the lifetime and share of a mode that is scattered mostly that way can be far off.", "Tunnelling between branches is in the conductivity, and is left out of the shares of the heat and of the medians.", "The 4f levels of Pr, which scatter phonons and hold heat in a real crystal, are left out.", "Wavevectors q are in the reciprocal axes of the conventional cell.", "Our tests of these vibrations against measurement had no crystal with a partly filled 4f shell in the core.", "The values leave out spin–orbit coupling.", "The remaining notes are on the crystal's structure and ground state.", "Pr is calculated as trivalent, with its 4f electrons held in the core, so their moment and levels are left out. Its PAW file is pslibrary's, regenerated with an added f projector that was set by agreement with VASP.", "Pr's filled 4f level can really lie above the anions' bands, and narrow the gap greatly.", "The ground state's band edges weren't searched for again with spin–orbit coupling, so its gap with that may be too wide. The ground state's two gaps alone don't show whether spin–orbit coupling has inverted the bands.", "With spin–orbit coupling a gap in r²SCAN is usually too narrow, unless the bands are inverted, so it needn't be nearer the real one than the gap without.", "The ground state's values with spin–orbit coupling are our DFT code's without it, plus the changes that VASP finds in r²SCAN, since our DFT code can't add it with our PAW files that hold 4f electrons in the core."], "caution": "Some of these results are doubtful; see the notes after them.", "structure": {"origin_choice": 2, "cell": {"a": 4.198, "c": 9.61}, "sites": [["Pr", "2c", 0.25, 0.25, 0.3811], ["Zn", "2a", 0.75, 0.25, 0], ["Sb", "2c", 0.25, 0.25, 0.821], ["O", "2b", 0.75, 0.25, 0.5]], "relaxed_in": "r²SCAN", "starting_structure": "a calculated one from the Materials Project"}, "values": {"conductivity_W_per_m_K": 1.7, "conductivity_by_axis_W_per_m_K": {"a": 2.1, "b": 2.1, "c": 0.87}, "isotopically_pure_conductivity_W_per_m_K": 1.7, "conductivity_in_100_nm_grains_W_per_m_K": 1.4, "conductivity_by_axis_within_one_100_nm_grain_W_per_m_K": {"a": 1.9, "b": 1.9, "c": 0.65}, "frequency_below_which_heat_is_carried_in_100_nm_grains_cm-1": {"50%": 65, "90%": 372}, "percent_of_heat_by_the_lowest_three_branches_in_100_nm_grains": 43, "lattice_thermal_diffusivity_mm2_per_s": 0.9, "isochoric_heat_capacity_MJ_per_m3_K": 1.91, "heat_carriers": {"median_free_path_nm": 4.9, "median_speed_km_per_s": 2.0, "median_lifetime_ps": 2.8, "percent_of_heat_capacity_that_carries_half_the_heat": 3.3}, "heat_carriers_along_the_best_direction": {"median_speed_km_per_s": 1.8, "median_lifetime_ps": 2.4, "percent_of_heat_capacity_that_carries_half_the_heat": 2.8}, "heat_carriers_along_the_worst_direction": {"median_speed_km_per_s": 1.6, "median_lifetime_ps": 11, "percent_of_heat_capacity_that_carries_half_the_heat": 0.19}, "frequency_below_which_heat_is_carried_cm-1": {"50%": 54, "90%": 359}, "percent_of_heat_by_frequency_cm-1": {"0 to 50": 47, "50 to 100": 28, "100 to 150": 4, "150 to 200": 3, "200 to 250": 0, "250 to 300": 0, "300 to 350": 7, "350 to 400": 6, "400 to 450": 3, "over 450": 2}, "percent_of_heat_by_branch": {"1": 11, "2": 19, "3": 22, "4": 7, "5": 8, "6": 4, "7 to 24": 30}, "modes_that_carry_the_most_heat": [{"branch": 3, "at": "q = (1/13, 0, 0)", "equivalent_wavevectors": 4, "frequency_cm-1": 29, "speed_km_per_s": 4.5, "lifetime_ps": 30, "percent_of_heat": 6.7}, {"branch": 3, "at": "q = (0, 0, 1/7)", "equivalent_wavevectors": 2, "frequency_cm-1": 18, "speed_km_per_s": 3.6, "lifetime_ps": 64, "percent_of_heat": 3.3}, {"branch": 3, "at": "q = (1/13, 0, 1/7)", "equivalent_wavevectors": 8, "frequency_cm-1": 31, "speed_km_per_s": 4.2, "lifetime_ps": 9.3, "percent_of_heat": 2.8}, {"branch": 2, "at": "q = (1/13, 0, 1/7)", "equivalent_wavevectors": 8, "frequency_cm-1": 17, "speed_km_per_s": 2.2, "lifetime_ps": 32, "percent_of_heat": 2.6}, {"branch": 2, "at": "q = (1/13, 1/13, 1/7)", "equivalent_wavevectors": 8, "frequency_cm-1": 26, "speed_km_per_s": 2.6, "lifetime_ps": 20, "percent_of_heat": 2.1}, {"branch": 2, "at": "q = (1/13, 1/13, 0)", "equivalent_wavevectors": 4, "frequency_cm-1": 25, "speed_km_per_s": 2.7, "lifetime_ps": 31, "percent_of_heat": 2.0}, {"branch": 2, "at": "q = (1/13, 0, 0)", "equivalent_wavevectors": 4, "frequency_cm-1": 13, "speed_km_per_s": 1.9, "lifetime_ps": 43, "percent_of_heat": 1.7}, {"branch": 1, "at": "q = (1/13, 0, 1/7)", "equivalent_wavevectors": 8, "frequency_cm-1": 15, "speed_km_per_s": 1.9, "lifetime_ps": 18, "percent_of_heat": 1.1}], "heat_capacity_weighted_anharmonic_linewidth_percent_of_frequency": 5.6, "cubic_forces_at_classical_thermal_displacements_percent_of_harmonic": 28, "four_phonon_percent_of_heat_carrying_phonons_scattering": 22, "tunnelling_percent_of_conductivity": 10}, "ground_state": {"method": "r²SCAN", "program": "our DFT code", "energy_above_hull_meV_per_atom": 0, "magnetic_order_without_4f_moments": "none"}, "notes_on_the_results": {"notes": ["The conductivity would be 28% higher without four-phonon scattering, and 2% lower in the relaxation-time approximation.", "Our own correction for the longest sound waves, which phono3py's mesh samples poorly, gives 9% of the conductivity.", "The grains' walls are taken to scatter every phonon. The conductivity in grains includes 0.18 W/(m K) of tunnelling, which was calculated again with the walls' scattering added to the modes' widths. The values by axis within one grain include tunnelling.", "Tunnelling isn't calculated again for the mean values without four-phonon scattering and with one isotope of each element, but is held at 0.18 W/(m K).", "By the fitted force constants, the lowest optical mode at Γ is 53 cm⁻¹, moving the atoms mostly perpendicular to c, with 69% of its kinetic energy on Sb and 28% on Zn; and the lowest mode of the waves that double the cell, at Z, is 20 cm⁻¹, moving the atoms mostly perpendicular to c, with 60% of its kinetic energy on Pr and 27% on Sb. Under 40 cm⁻¹ the fit can be off by tens of cm⁻¹, and can hide a weak instability. A mode can be low because its atoms are heavy, so these shares needn't show which atom is held most loosely.", "At 600 K its phonons are strongly damped. Heat then also shifts their frequencies, which is left out, and can change the value by a third or more.", "A separate calculation of its harmonic spectrum, by frozen waves, found no imaginary mode at its own wavevectors.", "The remaining notes are on the crystal's structure and ground state.", "Without spin–orbit coupling, a narrow gap in r²SCAN of a compound of Sb, Te, Hg or Tl can be too wide as well as too narrow."]}, "run_times": {"this_property": ["Drawing of randomly displaced supercells: 1 s on 4 vCPUs (AMD EPYC).", "Our DFT code, r²SCAN single point, 33 runs: from 26 s (24 atoms, 36 k-points) to 5.3 min (40 atoms, 3×3×3 k-mesh) on 4 vCPUs, summing to 71 min.", "Our DFT code, r²SCAN single point, 51 runs: from 10 s (24 atoms, 36 k-points) to 1.7 min (40 atoms, 36 k-points) on 16 vCPUs, summing to 22 min.", "Our DFT code, r²SCAN single point, 10 runs (40 atoms): from 4 s (30 k-points) to 4 s (36 k-points) on one H100 GPU, summing to 37 s.", "Our DFT code, r²SCAN DFPT permittivity and Born charges with their ground state (8 atoms, 256 k-points, 1,024-point k-mesh for the field's response in a reduced basis, 2,048-point k-mesh for the sum of the electric susceptibility): 2.9 min on 4 vCPUs (AMD EPYC 9R45).", "phono3py and FourPhonon, phonon Boltzmann transport with three-phonon scattering and randomly sampled four-phonon processes, after a fit of force constants to given forces (8 atoms, 1,183 three-phonon q-points): 2.4 min on 16 vCPUs (AMD EPYC).", "Together these used 12 vCPU-hours and 37 s of an H100."]}}